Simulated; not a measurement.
{"material": "amorphous B₇₇C₁₂Si₆N₅ at 1.938 g/cm³", "family": "covalent amorphous films", "design": {"base": "B", "second": "C", "second_percent": 12, "third": "N", "third_percent": 5, "fourth": "Si", "fourth_percent": 6, "packing": 74}, "nominal_atomic_percent": {"B": 77.0, "C": 12.0, "N": 5.0, "Si": 6.0}, "method": "One cell of this glass, which learned potentials quenched from the melt and DFT then relaxed. One cell's values scatter about the glass's. Springs hindered gas molecules from forming while it was hot, and where there is Si they also hinder any O from bonding to C or H. The density is an input. So fast a quench leaves far more dangling bonds than a real film has, and the composition may really crystallise or unmix. VASP then calculated the cells in r²SCAN+rVV10 at one k-point, without spin. A learned potential proposes how the ions follow a strain or a field, and directions in which it slides are pinned. That can leave one cell's modulus a fifth too high. The moduli are Voigt's averages, an upper bound. Neighbours are counted within 0.4 Å of the sum of their covalent radii but not across four-membered rings, and their means are over the atoms other than hydrogen. The mean bond length averages each kind of bond's median, and leaves out bonds to hydrogen. The formation energy is from the elements' crystals and molecules, with no correction. The electrons' responses are plain r²SCAN's. The spectrum is of independent electrons on a finer mesh, with the empty bands raised by HSE06's shift. The index is at 633 nm, from ε∞ in a finite field, with that spectrum's dispersion.", "check_against_measurements": {"summary": "Against measurements on deposited films, at their measured densities, this method's mean error, and its root-mean-square error in a change, were: Young's modulus 15% high and 31% (9 cases, and 4 with no value); index 31% high and 76% (10 cases, and 7 with no value); dielectric constant κ 4% low and 23% (13 cases, and 1 with no value). Over amorphous materials of all sorts, they were 1% high and 2% for 50 bond lengths, and 1% high and 13% for 53 coordination numbers. The index did no better than predicting no change. No formation energy or thermal conductivity was compared.", "properties": {"Young's modulus": {"bar": "missed, with an error in a change of 31%, against a bar of 22% and 143% for predicting no change", "least_change_taken_as_resolved": "37%"}, "dielectric constant κ": {"bar": "missed, with an error in a change of 23%, against a bar of 15% and 40% for predicting no change", "least_change_taken_as_resolved": "27%"}, "mean bond length": {"bar": "missed, with an error in a change of 2.7% among films, against a bar of 2% and 22% for predicting no change", "least_change_taken_as_resolved": "4%"}, "mean coordination number": {"bar": "missed, with an error in a change of 13% (15% among films), against a bar of 10% and 69% for predicting no change", "least_change_taken_as_resolved": "17%"}}, "failed": {"refractive index": "an error in a change of 76%, against a bar of 3.5% and 18% for predicting no change"}}, "atoms_in_the_cell": {"B": 77, "C": 12, "N": 5, "Si": 6}, "density_g_per_cm3": 1.938, "youngs_modulus_gpa": 198.563, "mean_coordination": 4.72, "mean_bond_length_angstrom": 1.752, "formation_energy_ev_per_atom": 0.239, "pressure_gpa": -4.729, "bulk_modulus_gpa": 113.194, "shear_modulus_gpa": 82.212, "hse06_gap_between_levels_at_gamma_ev": 0.987, "failures": ["It gave no response to a field. Its ε∞ was very uneven or far too large, as a level in the gap can make it, and is left out."], "structure_from_the_learned_potential": {"cubic_cell_side_angstrom": 10.135, "positions_angstrom": {"B": [[8.244, 3.735, 0.768], [9.882, 3.126, 1.208], [5.017, 6.775, 8.984], [9.914, 4.664, 5.973], [0.209, 8.982, 2.939], [8.353, 4.482, 9.331], [6.144, 3.038, 9.575], [1.445, 9.983, 9.386], [1.374, 3.148, 3.806], [0.167, 1.772, 0.148], [3.993, 6.208, 5.932], [4.669, 6.215, 2.545], [4.877, 6.047, 7.429], [1.617, 4.247, 6.448], [6.32, 1.394, 2.107], [6.294, 3.743, 4.569], [8.617, 1.984, 0.653], [0.464, 5.224, 7.537], [7.426, 5.718, 8.45], [1.214, 6.152, 4.194], [10.1, 7.747, 0.739], [3.568, 6.944, 9.754], [6.177, 5.761, 1.819], [7.096, 7.075, 1.119], [2.505, 3.397, 5.106], [8.724, 2.798, 3.866], [8.933, 6.946, 1.736], [6.338, 5.315, 7.195], [3.867, 7.81, 5.163], [5.97, 4.132, 1.212], [3.954, 2.47, 4.618], [8.609, 5.985, 3.902], [2.264, 4.738, 3.635], [9.76, 4.642, 0.297], [1.447, 7.796, 3.236], [1.448, 9.136, 6.995], [9.952, 4.115, 8.723], [9.093, 1.319, 3.04], [7.71, 6.08, 2.48], [5.676, 5.152, 8.862], [1.837, 4.148, 8.116], [0.77, 3.336, 9.92], [4.605, 8.029, 3.615], [10.122, 2.91, 2.821], [8.608, 3.207, 8.065], [9.232, 2.718, 5.556], [7.314, 4.334, 2.172], [0.911, 6.758, 8.031], [7.017, 4.345, 6.007], [0.404, 1.25, 7.498], [4.924, 6.519, 4.383], [7.709, 2.76, 9.45], [6.559, 6.516, 9.672], [0.709, 7.161, 9.629], [9.926, 2.29, 8.691], [2.227, 7.546, 8.938], [8.849, 4.895, 7.603], [6.02, 3.067, 2.761], [1.065, 1.488, 2.927], [0.208, 6.053, 1.014], [1.668, 8.533, 0.161], [3.183, 5.091, 2.24], [3.0, 8.677, 3.17], [0.891, 2.949, 5.523], [5.377, 9.054, 1.586], [4.107, 7.947, 1.974], [3.305, 6.516, 1.316], [1.616, 6.253, 2.165], [2.317, 7.971, 1.699], [2.517, 7.087, 5.975], [2.557, 5.302, 5.276], [0.548, 0.369, 5.034], [6.353, 7.071, 7.888], [1.998, 8.306, 4.785], [1.541, 0.899, 0.687], [4.073, 4.968, 3.848], [9.985, 3.852, 4.234]], "C": [[4.877, 3.567, 3.94], [8.408, 3.723, 6.525], [7.917, 1.117, 1.853], [9.361, 8.474, 1.88], [5.186, 0.422, 1.908], [7.384, 3.393, 3.497], [2.194, 3.798, 9.474], [0.099, 0.293, 3.508], [0.158, 1.56, 6.005], [5.167, 3.991, 9.976], [9.893, 5.483, 4.568], [1.91, 7.677, 7.331]], "N": [[1.109, 0.042, 8.003], [4.05, 1.003, 4.468], [1.343, 9.39, 5.568], [2.149, 1.131, 1.927], [6.682, 8.507, 1.304]], "Si": [[3.579, 0.442, 2.785], [6.861, 6.333, 4.959], [4.903, 9.607, 4.933], [3.45, 4.197, 0.489], [7.988, 9.52, 1.533], [6.512, 8.311, 6.28]]}}, "structure_relaxed_by_dft": {"cubic_cell_side_angstrom": 10.135, "positions_angstrom": {"B": [[8.256, 3.68, 0.767], [9.878, 3.114, 1.25], [4.839, 6.656, 9.011], [9.925, 4.719, 6.007], [0.238, 9.0, 2.862], [8.381, 4.527, 9.379], [6.151, 2.823, 9.639], [1.697, 9.954, 9.313], [1.341, 3.199, 3.84], [0.146, 1.722, 0.209], [4.003, 6.158, 5.93], [4.659, 6.17, 2.507], [4.833, 5.973, 7.453], [1.613, 4.263, 6.47], [6.324, 1.401, 2.046], [6.299, 3.765, 4.614], [8.669, 1.94, 0.69], [0.479, 5.263, 7.59], [7.388, 5.712, 8.544], [1.193, 6.21, 4.205], [10.097, 7.669, 0.694], [3.494, 7.018, 9.907], [6.14, 5.757, 1.694], [7.109, 7.078, 1.194], [2.491, 3.415, 5.112], [8.698, 2.781, 3.918], [8.928, 6.966, 1.727], [6.367, 5.38, 7.222], [4.031, 7.741, 5.27], [6.006, 4.024, 1.166], [3.949, 2.513, 4.616], [8.5, 5.977, 4.021], [2.264, 4.737, 3.63], [9.783, 4.61, 0.362], [1.439, 7.844, 3.21], [1.544, 9.194, 6.909], [9.994, 4.142, 8.769], [9.03, 1.307, 3.079], [7.741, 6.015, 2.46], [5.597, 5.06, 8.84], [1.788, 4.117, 8.134], [0.77, 3.276, 9.972], [4.589, 8.113, 3.7], [10.118, 2.965, 2.867], [8.615, 3.227, 8.053], [9.205, 2.698, 5.586], [7.325, 4.304, 2.139], [0.849, 6.852, 7.967], [7.023, 4.358, 6.023], [0.413, 1.233, 7.536], [4.908, 6.492, 4.337], [7.77, 2.728, 9.418], [6.398, 6.412, 9.755], [0.661, 7.48, 9.452], [9.831, 2.248, 8.763], [2.256, 7.689, 8.762], [8.877, 4.936, 7.669], [5.987, 3.124, 2.754], [1.096, 1.493, 2.876], [0.132, 5.988, 1.212], [2.019, 8.325, 0.093], [3.139, 5.024, 2.205], [2.999, 8.732, 3.119], [0.864, 2.989, 5.549], [5.363, 9.063, 1.534], [4.148, 7.921, 2.05], [3.303, 6.505, 1.373], [1.609, 6.288, 2.198], [2.372, 7.963, 1.722], [2.526, 7.062, 5.879], [2.494, 5.327, 5.255], [0.623, 0.431, 5.009], [6.206, 7.102, 8.023], [2.139, 8.359, 4.714], [1.556, 0.87, 0.591], [4.08, 4.979, 3.84], [9.958, 3.888, 4.263]], "C": [[4.878, 3.585, 3.945], [8.41, 3.762, 6.546], [7.892, 1.104, 1.881], [9.397, 8.522, 1.752], [5.17, 0.462, 1.804], [7.346, 3.366, 3.497], [2.199, 3.644, 9.474], [0.123, 0.339, 3.449], [0.178, 1.569, 6.021], [5.181, 3.862, 9.93], [9.852, 5.52, 4.614], [1.922, 7.689, 7.208]], "N": [[1.23, 0.051, 7.969], [4.092, 1.04, 4.427], [1.474, 9.471, 5.491], [2.146, 1.176, 1.889], [6.688, 8.513, 1.253]], "Si": [[3.572, 0.471, 2.708], [6.754, 6.386, 5.091], [5.128, 9.784, 4.762], [3.444, 3.956, 0.495], [7.994, 9.532, 1.455], [6.002, 8.323, 6.393]]}}, "run_times": ["melt and quenches on learned NEPs in LAMMPS, and an anneal on PET-MAD-S 1.6, 6 runs (100 atoms): 3,881 to 5,581 s each on 4 vCPUs (AMD EPYC).", "r²SCAN+rVV10 relaxation in VASP, 6 runs (100 atoms): 501 to 1,815 s each on 16 vCPUs (AMD EPYC).", "r²SCAN response to a field in VASP, with no result: 1,726 s on 16 vCPUs (Intel Xeon).", "r²SCAN+rVV10 elastic constants in VASP, 6 runs (100 atoms): 694 to 1,519 s each on 16 vCPUs (AMD EPYC).", "HSE06 levels in VASP, 4 runs (100 atoms): 42 to 79 s each on 16 vCPUs (AMD EPYC, Intel Xeon).", "r²SCAN optical spectrum in VASP, 4 runs (100 atoms): 224 to 324 s each on 16 vCPUs (AMD EPYC, Intel Xeon).", "r²SCAN response to a field in VASP, 3 runs (100 atoms): 708 to 1,496 s each on 16 vCPUs (AMD EPYC, Intel Xeon).", "r²SCAN+rVV10 force constants in VASP, 3 runs (100 atoms): 549 to 663 s each on 16 vCPUs (AMD EPYC, Intel Xeon).", "r²SCAN response to a field in VASP (again, by damped steps, as the Born charges had missed their sum rule) (100 atoms): 7,064 s on 16 vCPUs (AMD EPYC)."]}